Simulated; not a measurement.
{"formula": "HfCoGe", "space_group": "Pnma", "property": "plasma frequency and Fermi velocity", "method": {"name": "r²SCAN", "program": "The DFT code and BoltzTraP2 26.3.1", "known_error": "In our tests on 28 metals, its plasma frequencies missed the measured ones by 13% in the median and were mostly too high, most of all in the magnets Fe and FeSn, at 1.7 and 2.6 times the measured."}, "notes": ["BoltzTraP2 interpolated the bands from 1260 irreducible k-points. The sums over the Fermi surface are at 300 K, without spin–orbit coupling. The plasma frequency is Drude's, unscreened. All electrons are taken to have one mean free path λ, which isn't calculated. Correlations that make electrons heavier are left out.", "These are the figures of the magnetic order that is given, and can change much with that order.", "The remaining notes are on the crystal's structure and ground state.", "r²SCAN can give a metal moments that are too large, or that the real one lacks, and can choose the wrong order."], "caution": "The crystal's structure or ground state is in some doubt; see the notes after the results.", "values": {"plasma_frequency_eV": 1.78, "rms_fermi_velocity_1e5_m_per_s": 2.11, "resistivity_times_mean_free_path_1e-16_ohm_m2": 36.4, "lowest_plasma_frequency_eV": 1.66, "highest_plasma_frequency_eV": 1.98, "resistivity_times_mean_free_path_along_best_axis_1e-16_ohm_m2": 31.3, "resistivity_times_mean_free_path_along_worst_axis_1e-16_ohm_m2": 40.9, "spin_polarisation_of_current_percent": 47}, "structure": {"cell": {"a": 6.437, "b": 3.98, "c": 7.08}, "sites": [["Hf", "4c", 0.0019, 0.25, 0.2016], ["Co", "4c", 0.1523, 0.25, 0.5645], ["Ge", "4c", 0.2766, 0.25, 0.8935]], "relaxed_in": "r²SCAN", "starting_structure": "a calculated one from the Materials Project"}, "ground_state": {"method": "r²SCAN", "program": "dft", "energy_above_hull_meV_per_atom": 0, "magnetic_order": "ferromagnetic"}, "notes_on_the_results": {"notes": ["The plasma frequency is 1.98 eV along c, 1.69 along b and 1.66 along a, with a root mean square of 1.78.", "The resistivity times λ is 31.3 × 10⁻¹⁶ Ω m² along c, 38.4 along b and 40.9 along a, with a harmonic mean of 36.4.", "The mean plasma frequency is 1.53 eV for the majority spin and 0.92 eV for the minority spin, which add in squares. In these sums the two spins have 0.25 and 0.16 states per eV and atom, with root-mean-square velocities of 2.33 and 1.73 × 10⁵ m/s. With one relaxation time, the current's spin polarisation is 47%, in favour of the majority spin.", "The remaining notes are on the crystal's structure and ground state.", "Learned potentials relaxed some other structures of this formula and put them higher, and DFT didn't calculate them, so one may still be lower."]}, "run_times": {"this_property": ["r²SCAN single point with band energies, 9 runs (12 atoms, 540 k-points, spin-polarised): from 42 s (bands at 204 k-points) to 64 s (bands at 81 k-points) on 16 vCPUs (AMD EPYC), summing to 7.5 min.", "BoltzTraP2, band interpolation and Boltzmann transport, 4 runs (12 atoms, 14 bands): from 5 s (81 irreducible k-points) to 8 s (1,260 irreducible k-points) on 4 vCPUs (AMD EPYC), summing to 24 s.", "Together these used 2.0 vCPU-hours."]}}